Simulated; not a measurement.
{"step": "Al(acac)(CH3)2* → Al(CH3)2* + acac*", "abbreviations": {"acac": "acetylacetonate, C5H7O2"}, "face": "Ni(111)", "about": "Part of a network of reactions for the thermal atomic layer deposition of Ni on itself. The slab was cut from the crystal at rev-vdW-DF2's lattice (a = 3.497 Å), and is 6.1 Å thick, with its lowest 50% of atoms held. It's a magnet in rev-vdW-DF2, with up to 0.7 μB on an atom, and the learned potentials that proposed its structures take no spin. In rev-vdW-DF2's tests of this slab with Cl, CO and an adatom, a finer k-mesh than the energies' moved an energy of adsorption by up to 0.01 eV (0.8%), a wider cell (where the site was the same) by 0.007 eV (0.4%), and more held layers by 0.01 eV (0.6%), where the percentages are of those energies' mean size. r²SCAN+rVV10 makes the clean slab a stronger magnet than rev-vdW-DF2 does (0.81 μB an atom against 0.65), and can stand apart on it: counted from CH₄ and H₂, it puts a C atom 0.48 eV higher, against at most 0.13 on the pure metals without spin.", "method": "Plane-wave PAW DFT in our DFT code. rev-vdW-DF2 made the structures and vibrations, from starts that learned potentials proposed, and r²SCAN+rVV10, optB88-vdW and RPBE are single points on those structures. optB88-vdW is close kin to rev-vdW-DF2, so their agreement shows little, and RPBE has no dispersion, so it binds large fragments too weakly. A star marks what is adsorbed. Each fragment is alone in its cell on a clean face, where a film that grows is crowded and rough. Energies are electronic, with no zero-point energy unless they say so. The slab is Ni100, with its lowest 50 atoms held, in a cell of 1.32 nm² by 25 Å, with a dipole correction. Its k-mesh is 2×2 shifted for structures and 2×2 shifted for energies, which are extrapolated from a Gaussian smearing of 0.2 eV. Each energy had a search for lower electronic states. rev-vdW-DF2's also tested for a magnet, and the other methods have spin only where it found one. Wavenumbers are with the slab held still, so by the reduced mass the stretch of a bond to one of its atoms is too low, by up to about half where that atom is much the lighter. Reactants and products are each at their lowest found, and apart, from runs that aren't among those timed here. Free molecules and solids were relaxed in rev-vdW-DF2 too, in cells and meshes of their own, and each method has one cutoff for them and the slab. Atoms count as bonded within 1.22 times the sum of their covalent radii plus 0.1 Å, and hollows of different stacking aren't told apart.", "search": "The learned potential PET-MAD began 64 scans, and refined the lowest. Another learned potential climbed from 32 copies of the lowest tops. DFT tried 2 of the lowest paths, and a lower one may exist. Moves between sites and conformers are taken to be faster than the step. One calculator jumped between all these structures, which is the likely cause of any warning on its trajectory's energy.", "known_errors": ["Against 15 barriers of small molecules on Ru, Rh, Ir and NiAl, derived from measurements (three are those of functionals that match molecular beams, one of them RPBE), the mean absolute error was 0.41 eV (46% of the mean size) in rev-vdW-DF2, 0.50 (55%) in r²SCAN+rVV10, 0.35 (39%) in optB88-vdW and 0.16 (18%) in RPBE. On average rev-vdW-DF2 put the 7 from the gas 0.56 eV (77%) too low, the 5 splittings on the surface 0.29 eV (31%) too low and the 3 recombinations 0.28 eV (22%) too high. In rev-vdW-DF2, 29 differences between them of over 0.2 eV (0.87 on average) were 58% off, and 86% had the right sign. So rev-vdW-DF2 missed our pass mark (0.2 eV and 25%, with differences under 50% off and 85% right in sign). RPBE met it. Trends between faces are barely tested. No measured case had a halogen, a precursor or a large ligand, or was on Mo or a silicide.", "In all 26 whole reactions that were checked against tabulated enthalpies (of metal halides, carbonyls and RuO₄), all four methods put the way from the gaseous precursor to the film too far uphill, by a mean 1.6 to 1.9 eV a molecule (47% to 57% of the mean size). Their spread doesn't show this error, and how it's shared among the steps is unknown.", "A random 162 steps were searched again on PET-MAD alone, about three times as hard and from another seed. In rev-vdW-DF2 its top was over 0.1 eV lower (about 14% of a typical barrier) in 24, and that much higher in 11. Only 10 of the lower ones were converged saddles that lead to the products, and those were at most 0.5 eV lower.", "As a test of the program alone, VASP made r²SCAN+rVV10 single points on the same structures for 1099 steps of smaller fragments without spin. Its barriers differed from our DFT code's by a mean 0.004 eV (0.6% of their mean size), and by at most 0.03."], "outcome": "The top is a saddle that was converged on DFT's forces, with a negative curvature along its mode. DFT relaxations from its two sides gave the structures before and after it. Those could stop at 0.05 eV/Å, so either may be a shelf and no true minimum. It's the highest point of a path of several stages, not all of which DFT followed.", "top_above_the_reactants_eV": {"rev-vdW-DF2": 0.75, "r²SCAN+rVV10": 0.77, "optB88-vdW": 0.88, "RPBE": 0.8, "range": "0.13 eV, 16% of their mean size (0.13 eV without RPBE)"}, "top_above_the_free_molecule_eV": {"rev-vdW-DF2": -0.57, "r²SCAN+rVV10": -1.13, "optB88-vdW": -0.48, "RPBE": 1.99, "range": "3.12 eV, 299% of their mean size (0.65 eV without RPBE)", "signs": "differ, but only by RPBE's"}, "reaction_energy_eV": {"rev-vdW-DF2": 0.68, "r²SCAN+rVV10": 0.79, "optB88-vdW": 0.84, "RPBE": 0.62, "range": "0.22 eV, 30% of their mean size (0.16 eV without RPBE)", "signs": "agree"}, "rates": {"about": "By transition-state theory, at kT/h over the highest in free energy of the top and the two sides, with no tunnelling, diffusion or count of equivalent paths. Where two fragments meet, a constant is per site, and is to be multiplied by both coverages. The adsorbate's atoms vibrate harmonically on a rigid slab, with imaginary modes and those under 50 cm⁻¹ raised to that, which understates the entropy of what is loosely bound.", "°C": [200, 300, 400], "forward": {"rev-vdW-DF2_zero_point_change_to_the_top_eV": -0.04, "rev-vdW-DF2_prefactor_over_the_top_at_300_°C_per_s": "1.6e+13", "log10_rate_constant_per_s": {"rev-vdW-DF2": [5.6, 7.0, 8.0], "r²SCAN+rVV10": [5.4, 6.8, 7.8], "optB88-vdW": [4.2, 5.8, 7.0], "RPBE": [5.0, 6.5, 7.6], "range": [1.4, 1.2, 1.0], "range_without_RPBE": [1.4, 1.2, 1.0]}}, "backward": {"rev-vdW-DF2_zero_point_change_to_the_top_eV": -0.01, "rev-vdW-DF2_prefactor_over_the_top_at_300_°C_per_s": "3.0e+12", "log10_rate_constant_per_s": {"rev-vdW-DF2": [11.9, 12.0, 12.1], "r²SCAN+rVV10": [12.8, 12.8, 12.8], "optB88-vdW": [12.2, 12.2, 12.3], "RPBE": [10.6, 11.0, 11.2], "range": [2.2, 1.8, 1.6], "range_without_RPBE": [0.9, 0.8, 0.7]}}, "from_the_gas": {"about": "Of an ideal gas that is trapped at every collision, and then either leaves or takes this step, on 15 sites a nm².", "collisions_per_site_and_s_at_10_Pa": [6500.0, 5900.0, 5400.0], "log10_chance_per_collision": {"rev-vdW-DF2": [-0.6, -1.5, -2.2], "r²SCAN+rVV10": [0.0, 0.0, 0.0], "optB88-vdW": [-1.4, -2.3, -2.9], "RPBE": [-27.7, -24.0, -21.4], "range": [27.7, 24.0, 21.4], "range_without_RPBE": [1.4, 2.3, 2.9]}}}, "in_rev-vdW-DF2": {"apart": {"Al(acac)(CH3)2*": "C to 1 Ni (×3); O to 1 Ni (×2)", "Al(CH3)2*": "Al to 3 Ni; C to 1 Ni", "acac*": "C to 1 Ni (×2); O to 2 Ni (×2); C to 2 Ni"}, "along_the_path": {"before": {"eV_against_the_top_on_the_structures_mesh": -0.47, "parting_Al1–O15_Å": 1.82, "bonded": "Al to 3 Ni; C to 1 Ni (×4); O to 1 Ni; O to 2 Ni"}, "top": {"eV_against_the_top_on_the_structures_mesh": 0.0, "parting_Al1–O15_Å": 2.65, "bonded": "Al to 3 Ni; C to 1 Ni (×3); O to 2 Ni (×2); C to 2 Ni"}, "after": {"eV_against_the_top_on_the_structures_mesh": -0.09, "parting_Al1–O15_Å": 3.4, "bonded": "Al to 3 Ni; C to 1 Ni (×3); O to 2 Ni (×2); C to 2 Ni"}}, "at_the_top": {"bonds_to_the_slab_Å": {"Al1–Ni(s)": [2.28, 2.4, 2.71], "C2–Ni(s)": [2.18], "C14–Ni(s)": [2.02], "O15–Ni(s)": [1.98, 2.17], "C16–Ni(s)": [2.17, 2.27], "C18–Ni(s)": [2.0], "O23–Ni(s)": [1.96, 2.06]}, "own_bonds_Å": {"Al1–C2": 2.09, "Al1–C6": 1.96, "C10–C14": 1.51, "C14–O15": 1.35, "C14–C16": 1.46, "C16–C18": 1.46, "C18–C19": 1.51, "C18–O23": 1.35}, "bader_charge_e": -0.16, "bader_charges_e": {"Al1": 2.08, "C2": -0.63, "C6": -0.71, "C10": 0.02, "C14": 0.51, "O15": -1.09, "C16": -0.14, "C18": 0.52, "C19": 0.03, "O23": -1.03}, "work_function_eV": {"clean": 5.34, "with_it": 4.35}, "d_band_centre_of_the_bonded_atoms_when_clean_eV": -1.46, "moment_of_the_cell_μB": {"clean": 64.57, "with_it": 62.56}, "largest_move_of_a_slab_atom_Å": 0.24, "wavenumbers_cm-1": "92i 55 76 84 93 106 116 128 149 162 179 183 200 211 222 235 256 280 291 333 369 384 422 458 460 473 547 611 628 641 651 677 807 826 891 940 975 989 992 1100 1146 1165 1177 1217 1224 1342 1344 1359 1360 1365 1392 1402 1406 1408 1418 1420 2864 2904 2910 2913 2933 2964 2968 2975 3009 3019 3023 3024 3039", "structure_Å": "Al1 0.00 0.00 1.95; C2 2.01 -0.41 2.38; H3 3.03 -0.67 2.03; H4 1.70 -1.28 3.00; H5 2.13 0.48 3.02; C6 -0.95 0.25 3.64; H7 -0.93 1.32 3.94; H8 -0.51 -0.34 4.46; H9 -2.00 -0.04 3.52; C10 0.32 -4.42 2.92; H11 0.15 -4.01 3.94; H12 0.29 -5.51 2.97; H13 1.32 -4.10 2.58; C14 -0.75 -3.88 2.00; O15 -0.67 -2.56 1.73; C16 -2.04 -4.57 1.94; H17 -2.03 -5.55 2.42; C18 -3.35 -3.92 1.97; C19 -4.39 -4.45 2.92; H20 -4.36 -5.55 2.98; H21 -4.20 -4.03 3.92; H22 -5.40 -4.14 2.60; O23 -3.46 -2.61 1.65; Ni(s) -0.90 -0.18 -0.14; Ni(s) 1.65 -0.26 0.23; Ni(s) 0.37 1.88 0.03; Ni(s) -0.86 -4.61 0.12; Ni(s) 0.36 -2.40 0.05; Ni(s) -2.11 -2.26 0.14; Ni(s) -3.34 -4.62 0.09; Ni(s) -4.60 -2.39 0.07"}}, "notes": ["Whatever has over nine atoms other than H is in a wider cell than the rest. Each energy is taken against its own cell's clean slab.", "In RPBE the reactant lies above the free molecule at this structure, so that method's rates here mean little.", "No barrier was sought between the gas and its adsorbed state."], "doubts": ["Some of these results are doubtful; see the notes after them."], "notes_on_the_results": {"doubts": ["Al(acac)(CH3)2* has a pose 0.17 eV lower in rev-vdW-DF2 that counts as broken, though its Al–C distance is only 2.85 Å, so its energy depends on where a bond is taken to end."]}, "run_times": ["a search for a fragment's poses with the learned potential PET-MAD (123 atoms): 2,123 s on 16 vCPUs (Intel Xeon).", "a search for a step's saddles with the learned potential PET-MAD (123 atoms): 7,326 s on 16 vCPUs (AMD EPYC).", "rev-vdW-DF2 search for a saddle and its ends in our DFT code, with the learned potential PET-MAD choosing the steps (123 atoms): 21,745 s on 16 vCPUs (Intel Xeon).", "rev-vdW-DF2 relaxation of a slab in our DFT code (100 atoms): 535 s on 16 vCPUs (Intel Xeon).", "rev-vdW-DF2 single point on a slab in our DFT code, with a search for lower electronic states, 3 runs (100 to 123 atoms): 339 to 577 s each on 16 vCPUs (AMD EPYC, Intel Xeon).", "r²SCAN+rVV10 single point on a slab in our DFT code, with a search for lower electronic states, 2 runs (100 to 123 atoms): 608 to 732 s each on 16 vCPUs (AMD EPYC, Intel Xeon).", "optB88-vdW single point on a slab in our DFT code, with a search for lower electronic states, 2 runs (100 to 123 atoms): 396 to 526 s each on 16 vCPUs (AMD EPYC, Intel Xeon).", "RPBE single point on a slab in our DFT code, with a search for lower electronic states, 2 runs (100 to 123 atoms): 389 to 455 s each on 16 vCPUs (Intel Xeon).", "searches for saddles and their ends with a learned potential, and not DFT (123 atoms): 47 s on one shared H100.", "rev-vdW-DF2 force constants of an adsorbate by finite differences in our DFT code, 4 runs (123 atoms): 1,336 to 4,102 s each on 16 vCPUs (AMD EPYC, Intel Xeon)."]}